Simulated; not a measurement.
{"formula": "HgCd7Te8", "space_group": "F-43m", "property": "phonon-limited carrier mobility", "of": {"carriers": "electrons"}, "method": {"name": "An attempt at the iterated Boltzmann equation with all phonons and electron–phonon matrix elements in PBEsol at the structure given, dipoles and quadrupoles included, on bands that our own script fitted to HSE06's, with spin–orbit coupling in the bands but not in the permittivities", "program": "ABINIT 10.8.3, and our DFT code for HSE06's bands", "known_error": "It leaves out defects, dopants, polarons and two-phonon scattering, and our tests, in which ten mobilities came out 0.7 to 3.2 times those measured, had no run that failed a check, as this one did."}, "notes": ["The mobility is the ordered model's. Order can split the bands' edges, and scattering by disorder is left out, so the disordered alloy's may be several times lower.", "The remaining notes are on the crystal's structure and ground state.", "Without spin–orbit coupling, a narrow gap in r²SCAN+rVV10 of a compound of Sb, Te, Hg or Tl can be too wide as well as too narrow.", "With spin–orbit coupling a gap in r²SCAN+rVV10 is usually too narrow, so it needn't be nearer the real one than the gap without."], "caution": "Some of these results are doubtful; see the notes after them.", "values": {"drift_mobility_300K_cm2_per_V_s": null}, "structure": {"cell": {"a": 13.037}, "sites": [["Hg", "4a", 0, 0, 0], ["Cd", "4b", 0.5, 0.5, 0.5], ["Cd", "24g", 0.0003, 0.25, 0.25], ["Te", "16e", 0.375, 0.375, 0.375], ["Te", "16e", 0.8747, 0.8747, 0.8747]], "relaxed_in": "r²SCAN+rVV10", "starting_structure": "an ordered model of a disordered alloy, made by putting other elements into a structure from the Materials Project or the Crystallography Open Database and relaxing it with the learned potential PET-OMat"}, "ground_state": {"method": "r²SCAN+rVV10", "program": "our DFT code", "energy_above_hull_meV_per_atom": 2, "magnetic_order": "none"}, "notes_on_the_results": {"notes": ["No value is given, since with spin–orbit coupling, PBEsol leaves only 0.11 eV between the valence and conduction states at the band edge, and may even have them in the wrong order.", "The run's numbers follow all the same, and may be far off. Its mobility at 300 K came out at 2,700 cm²/(V s).", "The electrons lie in one valley at Γ.", "Averaged over the electrons at 300 K, their conductivity mass is 0.093 mₑ and their density-of-states mass 0.085 mₑ. The mobility and that conductivity mass imply that they lose their momentum every 140 fs.", "With PBEsol's gap widened by 0.87 eV, and without spin–orbit coupling, the electronic permittivity is 7.9 and the static one 11.4. The difference between their inverses, 0.039, and the polar phonons' energy set how strongly those of long wavelength scatter. The highest phonon has 20 meV, though the polar ones that scatter most may lie lower. At shorter wavelengths the scattering keeps more of PBEsol's own screening.", "With a third as many wavevectors for the carriers, the mobility is 4% higher.", "The remaining notes are on the crystal's structure and ground state.", "The ground state's band edges weren't searched for again with spin–orbit coupling, so its gap with that may be too wide."]}, "run_times": {"this_property": ["ABINIT, PBEsol search for band valleys with its ground state (16 atoms, bands with spin–orbit coupling): 3.6 h on 32 vCPUs (AMD EPYC).", "ABINIT, PBEsol DFPT electron–phonon coupling with its ground state and iterative Boltzmann mobilities (16 atoms, 2×2×2 q-mesh, k-meshes up to 74×74×74 near the band edge, bands with spin–orbit coupling): 17 h on 60 vCPUs (Intel Xeon)."]}}